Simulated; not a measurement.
{"formula": "Sr4CaFe2O6S2", "space_group": "P-4m2", "property": "refractive index and optical absorption", "method": {"name": "r²SCAN by independent particles, moved to HSE06's gap, without excitons, local fields, phonons or spin–orbit coupling", "program": "dft", "known_error": "We have no test on magnets, and in our tests on 54 other crystals with direct gaps over 1.2 eV, it missed the refractive index measured below the gap by 3% on average."}, "notes": ["In a magnet one shift for all transitions is crude, and those within an ion's own shell, which colour many such crystals, are missing.", "The onsets share the error of HSE06's gap. In our tests on 44 magnetic insulators of 3d metals, HSE06 missed the measured gap, mostly an edge of absorption, by 0.7 eV on average, and was usually too wide.", "The remaining notes are on the crystal's structure and ground state.", "r²SCAN can choose the wrong magnetic order, or give one to a crystal that really has none."], "caution": "Some of these results are doubtful; see the notes after them.", "values": {"refractive_index_at_long_wavelengths": 2.03, "electronic_permittivity": 4.12, "refractive_index_at_589_nm": 2.1, "refractive_index_at_589_nm_by_polarisation": {"across c": 2.13, "along c": 2.04}, "birefringence_at_long_wavelengths": 0.063, "birefringence_at_589_nm": 0.091, "abbe_number": 19, "onset_of_direct_absorption_at_1_per_μm_eV": 3.77, "onset_above_band_gap_eV": 0.07, "onset_of_direct_absorption_at_10_per_μm_eV": 3.87, "direct_absorption_at_589_nm_per_μm": 0, "efficiency_of_an_ideal_solar_cell_0.5_μm_thick_by_direct_absorption_percent": 0.4}, "structure": {"cell": {"a": 3.898, "c": 16.733}, "sites": [["Sr", "2g", 0, 0.5, 0.2047], ["Sr", "2g", 0, 0.5, 0.4173], ["Ca", "1a", 0, 0, 0], ["Fe", "2g", 0, 0.5, 0.6775], ["O", "2e", 0, 0, 0.3021], ["O", "2f", 0.5, 0.5, 0.3023], ["O", "2g", 0, 0.5, 0.5643], ["S", "2g", 0, 0.5, 0.8877]], "relaxed_in": "r²SCAN", "starting_structure": "a calculated one from the Alexandria database"}, "ground_state": {"method": "r²SCAN", "program": "dft", "energy_above_hull_meV_per_atom": 61, "magnetic_order": "antiferromagnetic"}, "notes_on_the_results": {"notes": ["Every transition is moved up by 1.68 eV, which makes the least direct gap 3.72 eV, as in HSE06. That is also its band gap, to within 0.02 eV.", "The transition across r²SCAN's least direct gap is forbidden or nearly so: its Kane energy 2|p|²/m is under 0.01 eV. The first transition at that point whose mean Kane energy is 1 eV or more lies 1.75 eV higher.", "Some polarisation reaches 1 per μm at 3.77 eV, and at 3.96 eV all of them do, a spread of 0.20 eV. By axis, it is first reached at 3.77 eV across c and 3.96 eV along c.", "Up to 11 eV, the mean ε₂, smoothed by 0.1 eV, has peaks of 3.0 at 4.1 eV, 4.0 at 5.5 eV, 4.3 at 7.7 eV and 4.2 at 9.0 eV.", "The order of its spins splits polarisations that the given structure makes alike, so the spread of the onsets is unsure, and the birefringence may owe something to that order.", "The remaining notes are on the crystal's structure and ground state.", "Without a U, the gap in r²SCAN of a compound with moments on an open d shell can be several times too narrow."]}, "run_times": {"this_property": ["HSE06 single point with band energies (30 atoms, 16 k-points, bands at 5 k-points, spin-polarised): 1.9 min on 16 vCPUs (AMD EPYC).", "r²SCAN single point with independent-particle optics (30 atoms, 100 k-points, 50-point k-mesh for the optics, 303 bands, k·p interpolation between the k-points, spin-polarised): 2.6 min on 16 vCPUs (AMD EPYC).", "r²SCAN single point with independent-particle optics (30 atoms, 100 k-points, 1 k-point for the optics, 116 empty bands, spin-polarised): 2.8 min on 16 vCPUs (AMD EPYC).", "Together these used 1.9 vCPU-hours."]}}